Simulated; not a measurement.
{"title": "HF replacing OH on (*Ge)₂(*GeH)Si(OH), with a second HF as the proton's relay, on Si₀.₅Ge₀.₅(100), with OH on each dimer's Si and H on its Ge, on alternate sides of the row, at site 4", "sort": "exchange of an end group", "process": "chemical etching, by neutral molecules or atoms in a vacuum, with no ions, light or solvent", "equation": "(*Ge)₂(*GeH)Si(OH) + HF(g) + HF(g) → (*Ge)₂(*GeH)SiF + HF(g) + H₂O(g)", "notation": "A star marks an atom that is bound to the rest of the solid, a dot a dangling bond, and (g) one molecule or atom in the gas.", "surface": "Si₀.₅Ge₀.₅(100), with OH on each dimer's Si and H on its Ge, on alternate sides of the row.", "molecules": ["HF, hydrogen fluoride"], "series": [{"series": "A molecule breaks one of a surface atom's bonds (the etchant: HF; the surface: Si₀.₅Ge₀.₅(100), with OH on each dimer's Si and H on its Ge, on alternate sides of the row; the site: 4; the bond: to OH; the atom's end groups: (OH); the atom's bonds to the solid: 3)", "what_changes": "the proton's relay", "here": "HF"}, {"series": "A molecule breaks one of a surface atom's bonds (the etchant: HF; the proton's relay: HF; the atom's end groups: (OH); the atom's bonds to the solid: 3; the kind of bond: an end group's)", "what_changes": "the surface and its site", "here": "Si₀.₅Ge₀.₅(100), with OH on each dimer's Si and H on its Ge, on alternate sides of the row; site 4; (*Ge)₂(*GeH)Si(OH); bond to OH"}], "method": {"slab": "The slab was cut from the bulk crystal, with 7 atomic layers and an H-capped back. The lowest 2 layers and their H are held. The best arrangements from annealing with the learned potential PET-MAD-S were at most 0.01 eV lower in DFT. For this record DFT relaxed all but the 32 held atoms of the slab's 84 (Ge₂₈Si₂₈H₂₄O₄), in a periodic cell of 11.07 by 11.07 Å at 90° (1.22 nm²) that is 27.5 Å high. The cell's sides and the held atoms' places were set beforehand, with our DFT code, another plane-wave PAW code.", "dft": "Plane-wave PAW DFT in VASP 6.6.1, with a cutoff of 500 eV, a 2×2 mesh of k-points shifted from Γ by 0.5 and 0.5 of a step, Gaussian smearing of 0.01 eV and a dipole correction. Each gas is one molecule in a box, at the same cutoff. The PAW datasets are VASP's F_GW_new, Ge_GW, H_GW, O_GW_new and Si, whose projectors are applied in real space on slabs. Structures were converged on r²SCAN+rVV10's own forces, to 0.03 eV/Å unless a doubt says otherwise, by our optimiser, in which a learned potential only chooses the next point. Each energy is then a single point from a fresh start, with its total moment held at a whole number. Where a closed shell on a slab had orbitals that polarise easily, or a narrow gap, a start with opposed moments was tried too, and a triplet if that won, if the gap was narrow or, in r²SCAN+rVV10, if one atom had filled and empty levels close together. A molecule with a small gap was tried at other total moments. Other methods began from r²SCAN+rVV10's moments, and on a slab kept an open shell's total. The lowest state is given, and that search can miss a lower one. The values in HSE06-D3(BJ), rev-vdW-DF2 and RPBE are such single points on r²SCAN+rVV10's structures, and not those methods' own minima or saddles. RPBE has no dispersion term, so can put a state that dispersion binds, as it does a large adsorbed molecule, far too high. Short launches in RPBE start each run, seed its spins, and print the charges of r²SCAN+rVV10's orbitals, which they then hold still. Their energies and forces, of which VASP can warn, aren't used. HSE06's exact exchange is on VASP's coarser grid (PRECFOCK = Fast), which by an estimate puts about 1% of such cases off by 0.02 to 0.05 eV, or over 10% of a small value.", "search": "Paths were searched with the potential PET-MAD (PET-MAD-S 1.6, learned from r²SCAN without spin), with D3(BJ) added. From 1 choice of reacting atoms it relaxed 179 poses with the bonds half made, tried to climb from 26 of them to saddles, and drove the bonds from 16 other starts, and found 39 paths, repeats included. 4 of the lowest paths were then tried in DFT. The record gives one that runs downhill from the gas if there is one, and otherwise the lowest, preferring those without side reactions. Each saddle has a negative curvature in DFT, and was followed down on both sides. A lower path, or another reaction altogether, may exist. Any barrier between the gas and the path's start wasn't searched for in DFT. Beside those counts, a second search from 40 new starts, with another learned potential, offered DFT two further paths. The lowest product was also sought by a second search, from new starts. Adsorbed forms were then sought again, by 236 relaxations on PET-MAD, this time also keeping those in which a proton passes to a base. DFT relaxed none of the new forms. DFT also relaxed an adsorbed form that an earlier search had met on this surface, for this step or another. That gave the adsorbed complex.", "clusters": "A value “on a cluster” is the slab's in HSE06-D3(BJ), plus the named method's less HSE06-D3(BJ)'s on H12F2Ge3OSi, which is cut from each structure around the reacting atoms, with H on its 8 cut bonds. A gas is its own cluster. Those runs are PySCF's, all-electron and scalar-relativistic (X2C), with density fitting and no counterpoise correction. The functionals are in x2c-TZVPPall with added diffuse functions, and the VV10 and rVV10 terms are evaluated on densities that were converged without them. CCSD(T) is on restricted Hartree–Fock orbitals in x2c-TZVPPall, with a frozen core, and without the empty natural orbitals that MP2 and HSE06 hardly fill. MP2 adds those orbitals and the step to x2c-QZVPPall with diffuse functions, without extrapolating. Whatever the cluster leaves out, such as most of a molecule's binding by dispersion, stays the hybrid's. As a test of the cut, the change from r²SCAN+rVV10 to HSE06-D3(BJ) in the barrier differs by 0.05 eV between cluster and slab, or 5% of that value. In six steps of deposition, ωB97M-V's values on a cluster lay a mean 0.07 eV (6%) from its values on the whole slab in our DFT code, mostly binding more, and 0.19 eV (25%) for one adsorption.", "zero_point_terms": "They are harmonic, from the vibrations of 11 atoms at and around the reacting bonds, with all the others held. DFT's are from central differences of 0.03 Å, which soften the turning of an X–H, so that a free H₂'s or HF's reads up to about 200i cm⁻¹. "}, "known_errors": ["Where 17 saddles from the same search were set against experiments, mostly for small molecules on silicon and metals, r²SCAN+rVV10's energy from the gas was off by 0.38 eV on average (70% of their mean size), and too low in 16. Against seven measured activation energies of eliminations from silanes, halodisilanes and germanes in the gas, r²SCAN+rVV10 with zero-point terms was off by 0.18 eV on average (8%), and missed our mark on the changes between like reactions (0.28 eV off, or about 100% of their mean size). On those molecules ωB97M-V (7%) and CCSD(T) (5%) met our marks. The highest step of one atom's removal didn't predict the measured activation energies of eight whole etches of Si and SiO₂, and missed our mark. Three of those, all by halogens or their atoms, had a stage for which no path to a stable product was found, and the other five were off by 0.8 eV on average (about 80%). These checks, and any counts of repeated searches, are from calculations in our DFT code, another code. The quickest 26 of 28 steps that were searched afresh in both codes had the same sort of outcome, though in one a search found only a part of the path. Their r²SCAN+rVV10 barriers and other energies differed by a mean 0.018 eV (under 2%), and by at most 0.05 eV but for two reaction energies (0.13 and 0.28 eV), whose searches probably found different products. The other 2 weren't compared.", "In a random 44 steps with a whole barrier, a harder search from another seed moved that by a mean 0.04 eV (3%), and lowered no highest saddle by over 0.05 eV, but in two it found only a barrier 0.3 or 0.5 eV (5 or 48%) higher. Of eight with a partial or stray path, it lowered one by 1.05 eV (75% of those barriers' mean). Of 11 with no barrier, it gave a saddle in one. ", "Energies are electronic ones, extrapolated to no smearing, with no zero-point, thermal or entropy terms and no spin–orbit coupling. They hold for this slab and coverage, and the slab's size wasn't varied for this case.", "A lower adsorbed form may still lie nearby. "], "doubts": ["The alloy is one random arrangement, with each layer half Ge and every dimer Si–Ge, whereas Ge gathers at a real face."], "reacting_bonds": {"mechanism_searched": "The reacting Si atom gains F, and the O atom from which it parts gains H. The proton goes by way of a second HF, which takes it and gives up one of its own.", "site_and_mechanism": "by a relay", "bonds_to_form": ["Si53–F85", "F87–H86", "O79–H88"], "bonds_to_break": ["F85–H86", "F87–H88", "Si53–O79"]}, "outcome": "One saddle was found on the path. The step's largest rise is from the adsorbed complex to the products apart.", "values": [{"quantity": "barrier", "definition": "The energy of the saddle less that of the adsorbed complex. The path itself starts 0.22 eV above the latter, and no barrier between those two was calculated.", "eV": {"r²SCAN+rVV10": 1.0, "CCSD(T) on a cluster": 1.25, "HSE06-D3(BJ)": 1.09, "rev-vdW-DF2": 0.93, "RPBE": 0.96, "ωB97M-V on a cluster": 1.09}, "agreement": "The slab's 3 methods with dispersion span 0.16 eV, or 16% of r²SCAN+rVV10's value.", "zero_point_term_to_add_eV": {"r²SCAN+rVV10": -0.04}}, {"quantity": "saddle's energy from the gas", "definition": "The energy of the saddle less that of the reactants apart. It's negative where the saddle lies below the gas's level.", "eV": {"r²SCAN+rVV10": -0.43, "CCSD(T) on a cluster": 0.02, "HSE06-D3(BJ)": -0.2, "rev-vdW-DF2": -0.42, "RPBE": 0.3, "ωB97M-V on a cluster": -0.19}, "agreement": "The slab's 3 methods with dispersion agree on the sign, and span 0.23 eV, or 53% of r²SCAN+rVV10's value. RPBE, without dispersion, has the opposite sign to r²SCAN+rVV10.", "zero_point_term_to_add_eV": {"r²SCAN+rVV10": 0.13}}, {"quantity": "reverse barrier", "definition": "The energy of the saddle less that of the path's end.", "eV": {"r²SCAN+rVV10": 0.9, "CCSD(T) on a cluster": 1.18, "HSE06-D3(BJ)": 0.97, "rev-vdW-DF2": 0.79, "RPBE": 0.89, "ωB97M-V on a cluster": 1.03}, "agreement": "The slab's 3 methods with dispersion span 0.18 eV, or 20% of r²SCAN+rVV10's value.", "zero_point_term_to_add_eV": {"r²SCAN+rVV10": -0.04}}, {"quantity": "largest rise", "definition": "Each method's own largest rise from one state to a later one, between the reactants and the products, among the states that it calculated. In r²SCAN+rVV10 it's from the adsorbed complex to the products apart.", "eV": {"r²SCAN+rVV10": 1.05, "CCSD(T) on a cluster": 1.25, "HSE06-D3(BJ)": 1.09, "rev-vdW-DF2": 0.99, "RPBE": 0.96, "ωB97M-V on a cluster": 1.09}, "agreement": "The slab's 3 methods with dispersion span 0.10 eV, or 10% of r²SCAN+rVV10's value.", "zero_point_term_to_add_eV": {"r²SCAN+rVV10": -0.14}}, {"quantity": "adsorption energy", "definition": "The energy of the adsorbed complex less that of the reactants apart. It's negative where the gas binds, before it reacts. Only places near the reacting sites were searched.", "eV": {"r²SCAN+rVV10": -1.43, "CCSD(T) on a cluster": -1.23, "HSE06-D3(BJ)": -1.29, "rev-vdW-DF2": -1.35, "RPBE": -0.66, "ωB97M-V on a cluster": -1.28}, "agreement": "The slab's 3 methods with dispersion agree on the sign, and span 0.14 eV, or 10% of r²SCAN+rVV10's value. RPBE, without dispersion, has the same sign as r²SCAN+rVV10.", "zero_point_term_to_add_eV": {"r²SCAN+rVV10": 0.17}}, {"quantity": "reaction energy", "definition": "The energy of the products apart less that of the reactants apart. It's negative where the step releases energy. The surface after was relaxed from this path's end, and may not be in its lowest form.", "eV": {"r²SCAN+rVV10": -0.38, "CCSD(T) on a cluster": -0.35, "HSE06-D3(BJ)": -0.33, "rev-vdW-DF2": -0.36, "RPBE": -0.43, "ωB97M-V on a cluster": -0.36}, "agreement": "The slab's 3 methods with dispersion agree on the sign, and span 0.05 eV, or 13% of r²SCAN+rVV10's value. RPBE, without dispersion, has the same sign as r²SCAN+rVV10.", "zero_point_term_to_add_eV": {"r²SCAN+rVV10": 0.03}}, {"quantity": "reaction energy before anything leaves", "definition": "The energy of the path's end less that of the reactants apart.", "eV": {"r²SCAN+rVV10": -1.33, "CCSD(T) on a cluster": -1.15, "HSE06-D3(BJ)": -1.17, "rev-vdW-DF2": -1.22, "RPBE": -0.59, "ωB97M-V on a cluster": -1.22}, "agreement": "The slab's 3 methods with dispersion agree on the sign, and span 0.16 eV, or 12% of r²SCAN+rVV10's value. RPBE, without dispersion, has the same sign as r²SCAN+rVV10.", "zero_point_term_to_add_eV": {"r²SCAN+rVV10": 0.17}}, {"quantity": "desorption energy of what leaves", "definition": "The energy of the products apart less that of the path's end. It includes the surface's relaxation afterwards, and no barrier to it was searched for.", "eV": {"r²SCAN+rVV10": 0.95, "CCSD(T) on a cluster": 0.81, "HSE06-D3(BJ)": 0.84, "rev-vdW-DF2": 0.86, "RPBE": 0.15, "ωB97M-V on a cluster": 0.85}, "agreement": "The slab's 3 methods with dispersion agree on the sign, and span 0.11 eV, or 12% of r²SCAN+rVV10's value. RPBE, without dispersion, has the same sign as r²SCAN+rVV10.", "zero_point_term_to_add_eV": {"r²SCAN+rVV10": -0.14}}], "rate_constants": {"about": "log₁₀ of rates in s⁻¹ over one saddle at one site, by harmonic transition-state theory. Each takes its method's energies, and r²SCAN+rVV10's quantum vibrations of the atoms that the zero-point terms cover, with those under 50 cm⁻¹ raised to that. The spread is that of the methods with dispersion. It isn't the whole error, since tunnelling, other paths, anharmonic motion and the other atoms' entropy are left out. None is given where a barrier is too low for the theory, or from a molecule that the method binds by under 3kT. They haven't been checked against measurements, and aren't rates of growth or etching.", "tables": [{"of": "From the adsorbed complex over the saddle. The molecule can desorb instead, so this doesn't rank gases by how readily they react.", "rates": [{"celsius": 25, "log10_per_second": {"r²SCAN+rVV10": -4.0, "CCSD(T) on a cluster": -8.4, "HSE06-D3(BJ)": -5.7, "rev-vdW-DF2": -2.9, "RPBE": -3.5, "ωB97M-V on a cluster": -5.7}, "spread_in_decades": 5.5}, {"celsius": 250, "log10_per_second": {"r²SCAN+rVV10": 2.8, "CCSD(T) on a cluster": 0.4, "HSE06-D3(BJ)": 1.9, "rev-vdW-DF2": 3.5, "RPBE": 3.2, "ωB97M-V on a cluster": 1.9}, "spread_in_decades": 3.1}, {"celsius": 600, "log10_per_second": {"r²SCAN+rVV10": 6.4, "CCSD(T) on a cluster": 5.0, "HSE06-D3(BJ)": 5.9, "rev-vdW-DF2": 6.8, "RPBE": 6.6, "ωB97M-V on a cluster": 5.9}, "spread_in_decades": 1.8}]}, {"of": "Backwards from the path's end over the saddle. The molecule can desorb instead, so this doesn't rank gases by how readily they react.", "rates": [{"celsius": 25, "log10_per_second": {"r²SCAN+rVV10": -2.8, "CCSD(T) on a cluster": -7.5, "HSE06-D3(BJ)": -4.1, "rev-vdW-DF2": -1.1, "RPBE": null, "ωB97M-V on a cluster": -5.0}, "spread_in_decades": 6.4}, {"celsius": 250, "log10_per_second": {"r²SCAN+rVV10": 3.0, "CCSD(T) on a cluster": 0.3, "HSE06-D3(BJ)": 2.3, "rev-vdW-DF2": 4.0, "RPBE": null, "ωB97M-V on a cluster": 1.8}, "spread_in_decades": 3.7}, {"celsius": 600, "log10_per_second": {"r²SCAN+rVV10": 6.0, "CCSD(T) on a cluster": 4.4, "HSE06-D3(BJ)": 5.6, "rev-vdW-DF2": 6.6, "RPBE": null, "ωB97M-V on a cluster": 5.3}, "spread_in_decades": 2.2}]}]}, "notes": ["A separate search over sites and conformers found no product of this equation alone that lies more than 0.05 eV below this path's."], "states": {"about": "All of these are r²SCAN+rVV10's, unless a key names another method. An atom's number is its place in the cell, and a bonded neighbour is any atom within about 1.3 times the sum of the covalent radii, which at a saddle can be a mere contact. Energies count from the surface before the step, with any arriving gas far away. An imaginary wavenumber is from DFT's curvature along a direction that the optimiser's model gave, so its size is roughly a lower limit. Stiff vibrations are the harmonic ones above 1300 cm⁻¹, of the atoms around the reacting bonds alone. A slab's gap and edges are those of the whole thin slab at its k-points, surface states and underside included, so they aren't the material's own. Those points omit Γ, so they can overstate even the slab's gap, and serve only to compare states. Where a molecule has no bound empty level, its LUMO is a state of its box. The dipole is the whole cell's, and is positive where its positive end is on top. Bader's charges are left out where their basins were doubtful, and on a slab with covalent bonds between like atoms, where their signs can mislead. Hirshfeld's are on another scale, and are usually several times smaller. ", "in_order": [{"state": "the surface before the step", "is": "a minimum", "lengths_Å": {"Si53–O79": 1.66}, "stiff_vibrations_per_cm": [2059, 3804], "bonded_neighbours_Å": {"Si53": "O79 1.66, Ge46 2.39, Ge45 2.39, Ge50 2.46", "O79": "H80 0.96, Si53 1.66"}, "hirshfeld_charges_e": {"Si53": 0.18, "O79": -0.3}, "gap_eV": {"r²SCAN+rVV10": 1.49, "HSE06-D3(BJ)": 1.89}, "band_edges_from_the_vacuum_eV": {"r²SCAN+rVV10": {"highest_filled": -4.73, "lowest_empty": -3.24}, "HSE06-D3(BJ)": {"highest_filled": -4.99, "lowest_empty": -3.1}}, "dipole_e_Å": 0.22}, {"state": "the first arriving gas", "is": "a molecule of HF", "lengths_Å": {"F85–H86": 0.92}, "stiff_vibrations_per_cm": [4055], "bonded_neighbours_Å": {"F85": "H86 0.92", "H86": "F85 0.92"}, "hirshfeld_charges_e": {"F85": -0.22, "H86": 0.22}, "homo_lumo_gap_eV": {"r²SCAN+rVV10": 9.72, "HSE06-D3(BJ)": 10.73}}, {"state": "the second arriving gas", "is": "a molecule of HF", "lengths_Å": {"F87–H88": 0.92}, "stiff_vibrations_per_cm": [4055], "bonded_neighbours_Å": {"F87": "H88 0.92", "H88": "F87 0.92"}, "hirshfeld_charges_e": {"F87": -0.22, "H88": 0.22}, "homo_lumo_gap_eV": {"r²SCAN+rVV10": 9.72, "HSE06-D3(BJ)": 10.73}}, {"state": "the adsorbed complex", "is": "a minimum off the path, the lowest that was found with the gas whole, which may lie at another site", "energy_eV": -1.43, "lengths_Å": {"F87–H86": 3.4, "F85–H86": 0.97, "F87–H88": 0.96, "H86–O79": 1.56, "H88–O73": 1.59}, "stiff_vibrations_per_cm": [2067, 3037, 3147, 3651], "bonded_neighbours_Å": {"O73": "H74 0.96, Si49 1.70", "O79": "H80 0.97, Si53 1.69", "F85": "H86 0.97", "H86": "F85 0.97", "F87": "H88 0.96", "H88": "F87 0.96"}, "hirshfeld_charges_e": {"O73": -0.24, "O79": -0.24, "F85": -0.19, "H86": 0.13, "F87": -0.2, "H88": 0.13}, "gap_eV": {"r²SCAN+rVV10": 1.47, "HSE06-D3(BJ)": 1.87}, "dipole_e_Å": 0.06}, {"state": "the path's start", "is": "a minimum", "energy_eV": -1.21, "lengths_Å": {"Si53–F85": 4.44, "F87–H86": 1.52, "O79–H88": 1.46, "F85–H86": 0.96, "F87–H88": 0.99, "Si53–O79": 1.71}}, {"state": "the saddle", "is": "a saddle", "energy_eV": -0.43, "lengths_Å": {"Si53–F85": 2.13, "F87–H86": 1.08, "O79–H88": 1.06, "F85–H86": 1.22, "F87–H88": 1.35, "Si53–O79": 1.82}, "angles_deg": {"H86–F85–Si53": 111, "O79–Si53–F85": 77, "F85–H86–F87": 160, "H88–F87–H86": 83, "F87–H88–O79": 160, "Si53–O79–H88": 118}, "imaginary_wavenumber_per_cm": 276, "stiff_vibrations_per_cm": [1448, 1856, 2097, 2359, 3737], "bonded_neighbours_Å": {"Si53": "O79 1.82, F85 2.13, Ge46 2.39, Ge50 2.45, Ge45 2.46", "O79": "H80 0.97, H88 1.06, Si53 1.82", "F85": "H86 1.22, Si53 2.13", "H86": "F87 1.08, F85 1.22", "F87": "H86 1.08", "H88": "O79 1.06"}, "hirshfeld_charges_e": {"Si53": 0.19, "O79": -0.15, "F85": -0.2, "H86": 0.11, "F87": -0.2, "H88": 0.13}, "gap_eV": {"r²SCAN+rVV10": 1.51, "HSE06-D3(BJ)": 1.91}, "dipole_e_Å": 0.07}, {"state": "the path's end", "is": "a minimum", "energy_eV": -1.33, "lengths_Å": {"Si53–F85": 1.65, "F87–H86": 0.94, "O79–H88": 0.96, "F85–H86": 1.66, "F87–H88": 2.54, "Si53–O79": 3.51}, "stiff_vibrations_per_cm": [1645, 2083, 3604, 3613, 3784], "bonded_neighbours_Å": {"Si53": "F85 1.65, Ge46 2.38, Ge45 2.39, Ge50 2.45", "O79": "H88 0.96, H80 0.97", "F85": "Si53 1.65", "H86": "F87 0.94", "F87": "H86 0.94", "H88": "O79 0.96"}, "hirshfeld_charges_e": {"Si53": 0.18, "O79": -0.28, "F85": -0.15, "H86": 0.15, "F87": -0.18, "H88": 0.12}, "gap_eV": {"r²SCAN+rVV10": 1.47, "HSE06-D3(BJ)": 1.88}, "dipole_e_Å": 0.07}, {"state": "the surface after the step", "is": "a minimum", "lengths_Å": {"Si53–F85": 1.61}, "stiff_vibrations_per_cm": [2083], "bonded_neighbours_Å": {"Si53": "F85 1.61, Ge46 2.38, Ge45 2.39, Ge50 2.45", "F85": "Si53 1.61"}, "hirshfeld_charges_e": {"Si53": 0.19, "F85": -0.2}, "gap_eV": {"r²SCAN+rVV10": 1.5, "HSE06-D3(BJ)": 1.9}, "band_edges_from_the_vacuum_eV": {"r²SCAN+rVV10": {"highest_filled": -4.94, "lowest_empty": -3.44}, "HSE06-D3(BJ)": {"highest_filled": -5.21, "lowest_empty": -3.31}}, "dipole_e_Å": 0.07}, {"state": "the first leaving gas", "is": "a molecule of HF", "lengths_Å": {"F87–H86": 0.92}, "stiff_vibrations_per_cm": [4057], "bonded_neighbours_Å": {"H86": "F87 0.92", "F87": "H86 0.92"}, "hirshfeld_charges_e": {"H86": 0.22, "F87": -0.22}, "homo_lumo_gap_eV": {"r²SCAN+rVV10": 9.72, "HSE06-D3(BJ)": 10.73}}, {"state": "the second leaving gas", "is": "a molecule of H₂O", "lengths_Å": {"O79–H88": 0.96}, "stiff_vibrations_per_cm": [1630, 3780, 3883], "bonded_neighbours_Å": {"O79": "H80 0.96, H88 0.96", "H88": "O79 0.96"}, "hirshfeld_charges_e": {"O79": -0.31, "H88": 0.15}, "homo_lumo_gap_eV": {"r²SCAN+rVV10": 7.2, "HSE06-D3(BJ)": 7.95}}]}, "structures": {"about": "Positions in Å of the reacting groups and the atoms that hold them, with the vacuum along +z. The minima and saddles are r²SCAN+rVV10's. The slab is periodic in its plane, so two bonded atoms may be printed a cell apart.", "the path's start": "Ge45 9.63 4.22 13.83; Ge46 12.38 6.99 13.95; Ge50 8.78 7.79 15.13; Si53 10.51 6.05 15.09; O79 10.93 5.54 16.67; H80 10.42 4.80 17.02; F85 10.47 9.18 18.23; H86 11.02 8.39 18.30; F87 11.83 7.12 18.30; H88 11.47 6.45 17.66", "the saddle": "Ge45 9.67 4.30 13.88; Ge46 12.39 6.98 13.95; Ge50 8.71 7.80 15.14; Si53 10.54 6.18 15.23; O79 10.84 5.12 16.68; H80 10.84 4.17 16.51; F85 11.13 7.56 16.73; H86 11.87 7.03 17.54; F87 12.37 6.26 18.11; H88 11.56 5.44 17.39", "the path's end": "Ge45 9.63 4.21 13.92; Ge46 12.38 6.99 13.90; Ge50 8.78 7.81 15.13; Si53 10.53 6.10 15.09; O79 11.11 2.94 16.50; H80 11.08 1.98 16.68; F85 11.02 5.82 16.64; H86 12.64 5.53 16.89; F87 13.53 5.22 16.91; H88 11.98 3.21 16.80"}, "run_times": ["search for the step's paths with the learned potential PET-MAD and D3(BJ) (88 atoms): 2,344 s on 16 vCPUs (AMD EPYC).", "starts for a second search with the learned potential PET-MAD and D3(BJ) (88 atoms): 378 s on 8 vCPUs (AMD EPYC).", "searches for saddles and their ends with a learned potential, and not DFT (88 atoms): 26 s on one shared H100.", "single points on a second search's paths with the learned potential PET-MAD and D3(BJ) (88 atoms): 124 s on 4 vCPUs (AMD EPYC).", "search for the lowest product with the learned potential PET-MAD and D3(BJ), 2 runs (86 to 88 atoms): 77 to 171 s each on 16 vCPUs (AMD EPYC, Intel Xeon).", "first guesses at the step's saddles with the learned potential PET-MAD and D3(BJ) (86 atoms): 340 s on 16 vCPUs (AMD EPYC).", "relaxations with a learned potential, and not DFT (83 atoms): 13 s on one shared H100.", "checks of the proposed structures with the learned potential PET-MAD and D3(BJ) (86 atoms): 28 s on 8 vCPUs (AMD EPYC).", "search for adsorbed complexes with the learned potential PET-MAD and D3(BJ), 2 runs (88 atoms): 591 to 634 s each on 16 vCPUs (AMD EPYC).", "single points of a molecule or a capped cluster in HSE06-D3(BJ), ωB97M-V, r²SCAN+rVV10, in a triple-zeta basis, in PySCF, 8 runs (2 to 19 atoms): 6 to 152 s each on 8 vCPUs (AMD EPYC).", "CCSD(T) of a molecule or a capped cluster in a triple-zeta basis, with MP2 in a quadruple-zeta one, in PySCF, 5 runs (14 to 19 atoms): 391 to 1,839 s each on 16 vCPUs (AMD EPYC, Intel Xeon).", "CCSD(T) of a molecule or a capped cluster in a triple-zeta basis, with MP2 in a quadruple-zeta one, in PySCF, 3 runs (2 to 3 atoms): 6 to 10 s each on 8 vCPUs (AMD EPYC)."]}